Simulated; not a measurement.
{"title": "SiCl₄(g) → SiCl₃* + Cl*, at two neighbouring atoms of a step's edge (bare C and bare C) on otherwise H-covered 4H-SiC(0001) with bilayer steps", "sort": "dissociative adsorption", "process": "epitaxy on 4H-SiC from the vapour, or its doping, pretreatment or contamination", "equation": "SiCl₄(g) → SiCl₃* + Cl*", "surface": "H-covered 4H-SiC(0001) with bilayer steps: the face that ends in Si, with a strip of the top bilayer, four zigzag chains wide, that runs along ⟨11-20⟩ and repeats every eight. The slab is two atomic layers thinner between the strips. The site is at the edge that ends in atoms with one dangling bond each. At the other edge, a top atom of Si is bonded to the lower terrace, and one of C bears two H. The terraces are far narrower than an off-axis wafer's, and only one of the polytype's two sorts of bilayer is on top. Each dangling bond bears H, except at the reacting site. The site is two neighbouring atoms of a step's edge (C and C), which are bare. What it costs to uncover a site isn't counted. In the equation, * marks a group on the surface.", "molecules": ["silicon tetrachloride"], "series": [{"series": "dissociative adsorption, as the face changes (reaction: SiCl₄(g) → SiCl₃* + Cl*; crystal: 4H-SiC; cover of the other sites: H)", "what_changes": "the face", "here": "(0001) with bilayer steps, at two neighbouring atoms of a step's edge (bare C and bare C)"}, {"series": "dissociative adsorption, as the reaction changes (crystal: 4H-SiC; face: (0001) with bilayer steps; cover of the other sites: H; at two neighbouring atoms of a step's edge (bare C and bare C))", "what_changes": "the reaction", "here": "SiCl₄(g) → SiCl₃* + Cl*"}, {"series": "dissociative adsorption, as the site changes (reaction: SiCl₄(g) → SiCl₃* + Cl*; crystal: 4H-SiC; face: (0001) with bilayer steps; cover of the other sites: H)", "what_changes": "the site", "here": "at two neighbouring atoms of a step's edge (bare C and bare C)"}], "method": {"slab": "The slab has 6 atomic layers, and was built at the bulk's r²SCAN+rVV10 lattice constants. Its lowest two layers are held, as is the underside's ending of H. The top's reconstruction and cover were chosen, and weren't tested against others. For this record DFT relaxed all but the 96 held atoms of the slab's 222 (Si₈₀C₈₀H₆₂), in a periodic cell of 12.30 by 21.30 Å at 90° (2.62 nm²) that is 25 Å high.", "dft": "Plane-wave PAW DFT in our DFT code, with a cutoff of 510 eV (around which the plane waves fade out), the single k-point (0.25, 0.25), Gaussian smearing of 0.02 eV and a dipole correction. Each gas is one molecule in a box, at the same cutoff. Structures were converged on r²SCAN+rVV10's own forces, to 0.03 eV/Å unless a doubt says otherwise, by our optimiser, in which a learned potential only chooses the next point. Each energy is then a single point with a search for lower electronic states, magnetic ones included. The values in HSE06-D3(BJ), rev-vdW-DF2, RPBE and ωB97M-V are such single points on r²SCAN+rVV10's structures, and not those methods' own minima or saddles. RPBE has no dispersion term, so can put a state that dispersion binds, as it does a large adsorbed molecule, far too high.", "search": "Paths were searched with the potential PET-MAD (PET-MAD-S 1.6, learned from r²SCAN without spin), with D3(BJ) added. From 2 choices of reacting atoms it relaxed 96 poses with the bonds half made, tried to climb from 3 of them to saddles, and drove the bonds from 10 other starts, and found 10 paths, repeats included. 2 of the lowest paths were then tried in DFT. The record gives one that runs downhill from the gas if there is one, and otherwise the lowest, preferring those without side reactions. Each saddle has a negative curvature in DFT, and was followed down on both sides. A lower path, or another reaction altogether, may exist. Any barrier between the gas and the path's start wasn't searched for in DFT.", "zero_point_terms": "They are harmonic, from the vibrations of 15 atoms at and around the reacting bonds, with all the others held. Each is for r²SCAN+rVV10's own states, and needn't suit a method whose value is between others.", "warnings": "The optimiser's points go through the program's interface for dynamics, which can warn of a trajectory's energy whenever the search jumps to an unrelated structure. A real change of electronic state at a given structure shows against its single point, and is then listed as a doubt."}, "known_errors": ["This sort of step missed our check against measurements. Against 3 measured activation energies of hydrides' and HCl's sticking on Si(001) and Ge(001), with zero-point terms added and the lowest of our mechanisms for each, r²SCAN+rVV10 was off by 0.33 eV on average (98% of their mean size), and too low in each. On the same structures the error was 0.26 eV (77%) in HSE06-D3(BJ), 0.21 eV (62%) in rev-vdW-DF2, 0.19 eV (57%) in RPBE. An apparent activation energy of sticking is only a rough measure of the saddle's energy from the gas.", "In 94 random steps of this kind, a second search with two to four times the tries found a path more than 0.1 eV lower, or one with no barrier, in 6, where barriers averaged 1.0 eV. Six slower ones hadn't ended, and neither search can find a mechanism that wasn't among its routes.", "On our structures, mostly of non-metals, VASP's single points repeated 133 of r²SCAN+rVV10's barriers to 0.008 eV on average (1% of their mean size), and 159 reaction energies to 0.012 eV (1%). A finer k-mesh moved such values by under 0.01 eV on average (under 1%), and by 0.17 eV at most.", "Energies are electronic ones, extrapolated to no smearing, with no zero-point, thermal or entropy terms and no spin–orbit coupling. They hold for this slab and coverage, and the slab's size wasn't varied for this case."], "doubts": ["Some of these results are doubtful; see the notes after them."], "reacting_bonds": {"site_and_mechanism": "SiCl₃ goes to a surface C atom and Cl to the other", "bonds_to_form": ["Si223–C31", "Cl224–C30"], "bonds_to_break": ["Si223–Cl224"]}, "outcome": "One saddle was found on the path.", "values": [{"quantity": "barrier", "definition": "The energy of the saddle less that of the path's start.", "eV": {"r²SCAN+rVV10": 1.68, "HSE06-D3(BJ)": 1.45, "rev-vdW-DF2": 1.29, "RPBE": 1.97, "ωB97M-V": 1.37}, "agreement": "The slab's 4 methods with dispersion span 0.39 eV, or 23% of r²SCAN+rVV10's value.", "zero_point_term_to_add_eV": {"r²SCAN+rVV10": 0.01}}, {"quantity": "saddle's energy from the gas", "definition": "The energy of the saddle less that of the reactants apart. It's negative where the saddle lies below the gas's level.", "eV": {"r²SCAN+rVV10": 1.33, "HSE06-D3(BJ)": 0.93, "rev-vdW-DF2": 0.94, "RPBE": 2.18, "ωB97M-V": 0.92}, "agreement": "The slab's 4 methods with dispersion agree on the sign, and span 0.41 eV, or 31% of r²SCAN+rVV10's value. RPBE, without dispersion, has the same sign as r²SCAN+rVV10.", "zero_point_term_to_add_eV": {"r²SCAN+rVV10": 0.02}}, {"quantity": "reverse barrier", "definition": "The energy of the saddle less that of the path's end.", "eV": {"r²SCAN+rVV10": 2.38, "HSE06-D3(BJ)": 2.59, "rev-vdW-DF2": 2.3, "RPBE": 1.96, "ωB97M-V": 2.62}, "agreement": "The slab's 4 methods with dispersion span 0.32 eV, or 13% of r²SCAN+rVV10's value.", "zero_point_term_to_add_eV": {"r²SCAN+rVV10": -0.03}}, {"quantity": "largest rise", "definition": "Each method's own largest rise from one state to a later one, between the reactants and the products, among the states that it calculated. In r²SCAN+rVV10 it's from the path's start to the saddle.", "eV": {"r²SCAN+rVV10": 1.68, "HSE06-D3(BJ)": 1.45, "rev-vdW-DF2": 1.29, "RPBE": 2.18, "ωB97M-V": 1.37}, "agreement": "The slab's 4 methods with dispersion span 0.39 eV, or 23% of r²SCAN+rVV10's value.", "zero_point_term_to_add_eV": {"r²SCAN+rVV10": 0.01}}, {"quantity": "adsorption energy", "definition": "The energy of the path's start less that of the reactants apart. It's negative where the gas binds, before it reacts. Only places near the reacting sites were searched.", "eV": {"r²SCAN+rVV10": -0.35, "HSE06-D3(BJ)": -0.52, "rev-vdW-DF2": -0.35, "RPBE": 0.22, "ωB97M-V": -0.45}, "agreement": "The slab's 4 methods with dispersion agree on the sign, and span 0.17 eV, or 49% of r²SCAN+rVV10's value. RPBE, without dispersion, has the opposite sign to r²SCAN+rVV10.", "zero_point_term_to_add_eV": {"r²SCAN+rVV10": 0.01}}, {"quantity": "reaction energy", "definition": "The energy of the path's end less that of the reactants apart. It's negative where the step releases energy. The product is the minimum in which this path ends, and may not be the lowest.", "eV": {"r²SCAN+rVV10": -1.05, "HSE06-D3(BJ)": -1.65, "rev-vdW-DF2": -1.37, "RPBE": 0.23, "ωB97M-V": -1.7}, "agreement": "The slab's 4 methods with dispersion agree on the sign, and span 0.65 eV, or 62% of r²SCAN+rVV10's value. RPBE, without dispersion, has the opposite sign to r²SCAN+rVV10.", "zero_point_term_to_add_eV": {"r²SCAN+rVV10": 0.05}}], "rate_constants": {"about": "log₁₀ of rates in s⁻¹ over one saddle at one site, by harmonic transition-state theory. Each takes its method's energies, and r²SCAN+rVV10's quantum vibrations of the atoms that the zero-point terms cover, with those under 50 cm⁻¹ raised to that. The spread is that of the methods with dispersion. It isn't the whole error, since tunnelling, other paths, anharmonic motion and the other atoms' entropy are left out. None is given where a barrier is too low for the theory, or from a molecule that the method binds by under 3kT. They haven't been checked against measurements, and aren't rates of growth or etching.", "tables": [{"of": "From the gas over the saddle. It's for a free site and an ideal gas at 1 Torr, and holds while adsorbed molecules mostly desorb again. None is given where they would mostly fill the site.", "rates": [{"celsius": 1100, "log10_per_second": {"r²SCAN+rVV10": -4.0, "HSE06-D3(BJ)": -2.6, "rev-vdW-DF2": -2.6, "RPBE": -7.2, "ωB97M-V": -2.5}, "spread_in_decades": 1.5}, {"celsius": 1350, "log10_per_second": {"r²SCAN+rVV10": -3.1, "HSE06-D3(BJ)": -1.9, "rev-vdW-DF2": -1.9, "RPBE": -5.8, "ωB97M-V": -1.9}, "spread_in_decades": 1.2}, {"celsius": 1600, "log10_per_second": {"r²SCAN+rVV10": -2.5, "HSE06-D3(BJ)": -1.4, "rev-vdW-DF2": -1.4, "RPBE": -4.8, "ωB97M-V": -1.4}, "spread_in_decades": 1.1}]}, {"of": "From the path's start over the saddle. The molecule can desorb instead, so this doesn't rank gases by how readily they react.", "rates": [{"celsius": 1100, "log10_per_second": {"r²SCAN+rVV10": null, "HSE06-D3(BJ)": 6.0, "rev-vdW-DF2": null, "RPBE": null, "ωB97M-V": 6.3}}, {"celsius": 1350, "log10_per_second": {"r²SCAN+rVV10": null, "HSE06-D3(BJ)": 6.8, "rev-vdW-DF2": null, "RPBE": null, "ωB97M-V": 7.1}}, {"celsius": 1600, "log10_per_second": {"r²SCAN+rVV10": null, "HSE06-D3(BJ)": 7.4, "rev-vdW-DF2": null, "RPBE": null, "ωB97M-V": null}}]}, {"of": "Backwards from the path's end over the saddle.", "rates": [{"celsius": 1100, "log10_per_second": {"r²SCAN+rVV10": 4.6, "HSE06-D3(BJ)": 3.8, "rev-vdW-DF2": 4.9, "RPBE": 6.2, "ωB97M-V": 3.7}, "spread_in_decades": 1.2}, {"celsius": 1350, "log10_per_second": {"r²SCAN+rVV10": 5.9, "HSE06-D3(BJ)": 5.3, "rev-vdW-DF2": 6.2, "RPBE": 7.3, "ωB97M-V": 5.2}, "spread_in_decades": 1.0}, {"celsius": 1600, "log10_per_second": {"r²SCAN+rVV10": 6.9, "HSE06-D3(BJ)": 6.4, "rev-vdW-DF2": 7.1, "RPBE": 8.1, "ωB97M-V": 6.3}, "spread_in_decades": 0.8}]}]}, "states": {"about": "All of these are r²SCAN+rVV10's, unless a key names another method. An atom's number is its place in the cell, and a bonded neighbour is any atom within about 1.3 times the sum of the covalent radii, which at a saddle can be a mere contact. Energies count from the surface before the step, with any arriving gas far away. An imaginary wavenumber is from DFT's curvature along a direction that the optimiser's model gave, so its size is a lower limit. Stiff vibrations are the harmonic ones above 1300 cm⁻¹, of the atoms around the reacting bonds alone. Bader's charges are left out where their basins were doubtful, and on a slab with covalent bonds between like atoms, where their signs can mislead. Löwdin's are on another scale, and are too positive by the electrons that their orbitals miss, as their mean shows. Atoms' moments are Hirshfeld's. A slab's gap and edges are those of the whole thin slab at its k-points, surface states and underside included, so they aren't the material's own. Those points omit Γ, so they can overstate even the slab's gap, and serve only to compare states. Where a molecule has no bound empty level, its LUMO is a state of its box. The dipole is the whole cell's, and is positive where its positive end is on top.", "in_order": [{"state": "the surface before the step", "is": "a minimum", "stiff_vibrations_per_cm": [2179, 2180, 2191], "bonded_neighbours_Å": {"C30": "Si15 1.84, Si14 1.85, Si46 1.85", "C31": "Si15 1.84, Si16 1.85, Si47 1.85"}, "loewdin_charges_e": {"C30": -0.78, "C31": -0.78, "mean of all atoms": 0.04}, "moments_muB": {"cell": 2.0, "C31": 0.61, "C30": 0.61, "Si15": 0.11}, "gap_eV": {"r²SCAN+rVV10": 1.62, "HSE06-D3(BJ)": 2.3}, "band_edges_from_the_vacuum_eV": {"r²SCAN+rVV10": {"highest_filled": -5.94, "lowest_empty": -4.33}, "HSE06-D3(BJ)": {"highest_filled": -6.32, "lowest_empty": -4.02}}, "dipole_e_Å": -2.42}, {"state": "the arriving gas", "is": "a molecule of SiCl₄", "lengths_Å": {"Si223–Cl224": 2.02}, "bonded_neighbours_Å": {"Si223": "Cl224 2.02, Cl225 2.02, Cl226 2.02, Cl227 2.02", "Cl224": "Si223 2.02"}, "loewdin_charges_e": {"Si223": 1.19, "Cl224": -0.2, "mean of all atoms": 0.08}, "homo_lumo_gap_eV": {"r²SCAN+rVV10": 7.08, "HSE06-D3(BJ)": 7.89}}, {"state": "the path's start", "is": "a minimum", "energy_eV": -0.35, "lengths_Å": {"Si223–C31": 4.72, "Cl224–C30": 3.49, "Si223–Cl224": 2.02}, "stiff_vibrations_per_cm": [2177, 2179, 2188], "bonded_neighbours_Å": {"C30": "Si15 1.84, Si14 1.84, Si46 1.85", "C31": "Si15 1.84, Si16 1.84, Si47 1.85", "Si223": "Cl226 2.02, Cl225 2.02, Cl224 2.02, Cl227 2.03", "Cl224": "Si223 2.02"}, "loewdin_charges_e": {"C30": -0.78, "C31": -0.78, "Si223": 1.17, "Cl224": -0.19, "mean of all atoms": 0.04}, "moments_muB": {"cell": 2.0, "C31": 0.61, "C30": 0.61}, "gap_eV": {"r²SCAN+rVV10": 1.64, "HSE06-D3(BJ)": 2.33}, "dipole_e_Å": -2.37}, {"state": "the saddle", "is": "a saddle", "energy_eV": 1.33, "lengths_Å": {"Si223–C31": 3.52, "Cl224–C30": 1.91, "Si223–Cl224": 2.23}, "angles_deg": {"Cl224–Si223–C31": 72, "Si223–Cl224–C30": 125}, "imaginary_wavenumber_per_cm": 49, "stiff_vibrations_per_cm": [2140, 2189, 2209], "bonded_neighbours_Å": {"C30": "Si14 1.91, Si15 1.92, Si46 1.94, Cl224 1.91", "C31": "Si15 1.80, Si16 1.83, Si47 1.83", "Si223": "Cl227 1.99, Cl226 2.00, Cl225 2.04, Cl224 2.23", "Cl224": "C30 1.91, Si223 2.23"}, "loewdin_charges_e": {"C30": -0.68, "C31": -1.08, "Si223": 1.12, "Cl224": 0.19, "mean of all atoms": 0.04}, "gap_eV": {"r²SCAN+rVV10": 1.31, "HSE06-D3(BJ)": 1.95}, "dipole_e_Å": -2.1}, {"state": "the path's end", "is": "a minimum", "energy_eV": -1.05, "lengths_Å": {"Si223–C31": 1.95, "Cl224–C30": 1.83, "Si223–Cl224": 3.38}, "stiff_vibrations_per_cm": [2201, 2206, 2280], "bonded_neighbours_Å": {"C30": "Cl224 1.83, Si15 1.88, Si14 1.88, Si46 1.90", "C31": "Si16 1.93, Si15 1.93, Si223 1.95, Si47 2.03", "Si223": "C31 1.95, Cl225 2.05, Cl226 2.05, Cl227 2.08", "Cl224": "C30 1.83"}, "loewdin_charges_e": {"C30": -0.72, "C31": -0.95, "Si223": 1.1, "Cl224": -0.01, "mean of all atoms": 0.04}, "gap_eV": {"r²SCAN+rVV10": 3.32, "HSE06-D3(BJ)": 3.95}, "dipole_e_Å": -2.71}]}, "structures": {"about": "Positions in Å of the reacting groups and the atoms that hold them, with the vacuum along +z. The slab is periodic in its plane, so two bonded atoms may be printed a cell apart. The minima and saddles are r²SCAN+rVV10's.", "the path's start": "Si14 3.06 8.78 12.76; Si15 6.15 8.79 12.77; Si16 9.24 8.78 12.76; C30 4.61 9.50 12.06; C31 7.69 9.50 12.06; Si46 4.61 9.75 10.23; Si47 7.69 9.75 10.23; Si223 6.16 12.27 15.56; Cl224 4.52 12.11 14.38; Cl225 6.17 14.09 16.44; Cl226 6.12 10.82 16.97; Cl227 7.82 12.07 14.42", "the saddle": "Si14 3.04 8.71 12.78; Si15 6.25 8.69 12.74; Si16 9.17 8.82 12.76; C30 4.64 9.54 12.15; C31 7.66 9.65 12.16; Si46 4.63 9.78 10.23; Si47 7.68 9.75 10.33; Si223 6.27 11.80 14.56; Cl224 4.62 11.14 13.21; Cl225 4.99 13.16 15.39; Cl226 6.78 10.46 15.95; Cl227 7.82 12.84 13.87", "the path's end": "Si14 3.06 8.70 12.76; Si15 6.15 8.70 12.80; Si16 9.28 8.72 12.79; C30 4.61 9.56 12.14; C31 7.71 9.76 12.37; Si46 4.61 9.76 10.25; Si47 7.69 9.80 10.34; Si223 7.89 11.10 13.77; Cl224 4.56 11.08 13.15; Cl225 7.15 13.02 13.72; Cl226 7.19 10.38 15.55; Cl227 9.83 11.57 14.33"}, "notes_on_the_results": {"doubts": ["The total spin changes between the path's start and the saddle. The crossing between the spin states wasn't calculated, and may lie higher or slow the step."]}, "run_times": ["relaxations with the learned potential PET-MAD and D3(BJ) (222 atoms): 36 s on 8 vCPUs (Intel Xeon).", "r²SCAN+rVV10 relaxation in our DFT code, with the learned potential PET-MAD choosing the steps, 7 runs (222 to 227 atoms): 98 to 515 s each on 16 vCPUs (AMD EPYC).", "r²SCAN+rVV10 single point in our DFT code, with a search for lower electronic states, 10 runs (222 to 227 atoms): 144 to 545 s each on 16 vCPUs (AMD EPYC).", "search for the step's paths with the learned potential PET-MAD and D3(BJ) (227 atoms): 3,141 s on 16 vCPUs (AMD EPYC).", "r²SCAN+rVV10 relaxation of a molecule in our DFT code, with the learned potential PET-MAD choosing the steps (5 atoms): 13 s on 8 vCPUs (AMD EPYC).", "r²SCAN+rVV10 single point of a molecule in our DFT code, with a search for lower electronic states (5 atoms): 20 s on 8 vCPUs (AMD EPYC).", "r²SCAN+rVV10 search for saddles and their ends in our DFT code, with the learned potential PET-MAD choosing the steps (227 atoms): 8,930 s on 16 vCPUs (AMD EPYC).", "rev-vdW-DF2 single point of a molecule in our DFT code, with a search for lower electronic states (5 atoms): 12 s on 8 vCPUs (AMD EPYC).", "RPBE single point of a molecule in our DFT code, with a search for lower electronic states (5 atoms): 16 s on 8 vCPUs (Intel Xeon).", "HSE06-D3(BJ) single point of a molecule in our DFT code, with a search for lower electronic states (5 atoms): 14 s on 8 vCPUs (AMD EPYC).", "ωB97M-V single point of a molecule in our DFT code, with a search for lower electronic states (5 atoms): 73 s on 8 vCPUs (AMD EPYC).", "rev-vdW-DF2 single point in our DFT code, with a search for lower electronic states (222 atoms): 198 s on 16 vCPUs (AMD EPYC).", "RPBE single point in our DFT code, with a search for lower electronic states (222 atoms): 199 s on 16 vCPUs (AMD EPYC).", "HSE06-D3(BJ) single point in our DFT code, with a search for lower electronic states (222 atoms): 25 s on one H200.", "ωB97M-V single point in our DFT code, with a search for lower electronic states (222 atoms): 89 s on one H200.", "rev-vdW-DF2 single points on 3 structures in our DFT code, with a search for lower electronic states (227 atoms): 566 s on 16 vCPUs (AMD EPYC).", "RPBE single points on 3 structures in our DFT code, with a search for lower electronic states (227 atoms): 299 s on 16 vCPUs (AMD EPYC).", "HSE06-D3(BJ) single points on 3 structures in our DFT code, with a search for lower electronic states (227 atoms): 79 s on one H200.", "ωB97M-V single points on 3 structures in our DFT code, with a search for lower electronic states (227 atoms): 288 s on one H200.", "r²SCAN+rVV10 force constants by finite differences in our DFT code, 4 runs (222 to 227 atoms): 1,413 to 2,599 s each on 16 vCPUs (AMD EPYC).", "r²SCAN+rVV10 force constants by finite differences in our DFT code (5 atoms): 76 s on 8 vCPUs (AMD EPYC)."]}